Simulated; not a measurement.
{"formula": "CsCu2Se2", "space_group": "I4/mmm", "property": "electric field gradients and quadrupole couplings", "method": {"name": "r²SCAN", "program": "dft", "known_error": "In our tests on 74 crystals, 83 quadrupole couplings of various elements lay typically 10% from the measured ones, and within 25% four times in five, though small ones can be far off."}, "notes": ["The gradients are for atoms at rest. Vzz is the tensor's principal value of largest size. A coupling is the size of eQVzz/h, for the isotope's tabulated quadrupole moment Q (Stone, IAEA, INDC(NDS)-0833, 2021)."], "caution": "Some of these results are doubtful; see the notes after them.", "structure": {"cell": {"a": 4.011, "c": 14.952}, "sites": [["Cs", "2a", 0, 0, 0], ["Cu", "4d", 0, 0.5, 0.25], ["Se", "4e", 0, 0, 0.345]], "relaxed_in": "r²SCAN", "starting_structure": "a calculated one from the Open Quantum Materials Database"}, "values": {"sites": {"Cs": {"Vzz_1e21_V_per_m2": -6.53, "asymmetry": 0.0, "isotope": "133Cs", "quadrupole_coupling_size_MHz": 0.542, "highest_NQR_line_MHz": 0.116}, "Cu": {"Vzz_1e21_V_per_m2": 2.78, "asymmetry": 0.0, "Vzz_axis": "along c", "isotope": "63Cu", "quadrupole_coupling_size_MHz": 14.8, "highest_NQR_line_MHz": 7.4}, "Se": {"Vzz_1e21_V_per_m2": -9.46, "asymmetry": 0.0}}}, "ground_state": {"method": "r²SCAN", "program": "dft", "energy_above_hull_meV_per_atom": 0, "magnetic_order": "none"}, "notes_on_the_results": {"notes": ["By Löwdin's projections, Cu's d orbitals hold 9.73 electrons, and dxy + dx²−y² − (dxz + dyz)/2 − dz² is +0.06, with z along the axis of Vzz. These counts move charge from anions to cations, so they compare only between sites with like neighbours, and to about 0.03 electron. A positive imbalance makes Vzz more positive, but uneven p orbitals, which aren't counted, often outweigh it.", "At Cs and Se, a coarser mesh of k-points may change the gradient by up to a quarter, or by 0.04 × 10²¹ V/m² where it is small."]}, "run_times": {"this_property": ["r²SCAN single point with electric field gradients, 2 runs (5 atoms): 38 s (1,728 k-points) and 41 s (3,200 k-points) on 4 vCPUs (Intel Xeon).", "r²SCAN single point (5 atoms, 800 k-points): 22 s on 4 vCPUs (Intel Xeon).", "Together these used 6.7 vCPU-minutes."]}}